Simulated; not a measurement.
{"formula": "ScTiCo2Sb2", "space_group": "Pmn2_1", "property": "magnetic moments under pressure", "method": {"name": "r²SCAN, from cells of slightly less and more volume with the shape and atoms relaxed, at 0 K", "program": "dft", "known_error": "In our tests of r²SCAN on three strongly magnetic metals, the net moment's fall with pressure was within 12% of the measured one in two of them, but three times too small in YFe₂, and in 29 crystals whose d ln m/d ln V was 1 or more, another meta-GGA found no magnetic order in half, and typically differed by a factor of two in the rest."}, "notes": ["The values leave out spin–orbit coupling.", "The remaining notes are on the crystal's structure and ground state.", "r²SCAN puts the magnetic metals Cr, Fe and Co too low in energy beside many of their compounds, so one that has been made can seem unstable, most of all where that element is among its competing phases."], "caution": "The crystal's structure or ground state is in some doubt; see the notes after the results.", "values": {"log_moment_slope_with_log_volume": 14.0, "hydrostatic_bulk_modulus_GPa": 129}, "structure": {"cell": {"a": 4.22, "b": 8.429, "c": 5.965}, "sites": [["Sc", "2a", 0, 0.1269, 0], ["Ti", "2a", 0, 0.6234, 0.0103], ["Co", "2a", 0, 0.3831, 0.2626], ["Co", "2a", 0, 0.8633, 0.242], ["Sb", "2a", 0, 0.1284, 0.4978], ["Sb", "2a", 0, 0.6218, 0.5138]], "relaxed_in": "r²SCAN", "starting_structure": "a calculated one from the Open Quantum Materials Database"}, "ground_state": {"method": "r²SCAN", "program": "dft", "energy_above_hull_meV_per_atom": 83, "magnetic_order": "ferromagnetic", "kind_of_order_is_decided_in_this_method": false}, "notes_on_the_results": {"notes": ["With 2% less and more volume (steps of 0.02 in ln V), and the shape and atoms relaxed, in the same magnetic order, the pressure changes by +2.71 and −2.45 GPa, which is a bulk modulus of 129 GPa. Each 1% of volume changes a by 0.33%, b by 0.33% and c by 0.34%.", "The integral of the spin density's size, which is 0.11 μB per atom, changes by −24.35% when squeezed and by +31.72% when stretched, so d ln m/d ln V is 14.02. The net moment changes by −0.063 and +0.041 μB per formula unit.", "The remaining notes are on the crystal's structure and ground state.", "The magnetic order is undecided, since the lowest states are too close to rank with confidence. DFT often gives a metal weak moments that the real one lacks, so this one's may not be real."]}, "run_times": {"this_property": ["r²SCAN relaxation in a fixed cell, 6 runs (12 atoms, 420 k-points, spin-polarised): from 2.1 min (2 steps) to 2.8 min (4 steps) on 16 vCPUs (Intel Xeon), summing to 14 min."]}}